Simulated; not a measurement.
{"material": "amorphous Sn₁₁Te₈₉", "nominal_atomic_percent": {"Sn": 11.0, "Te": 89.0}, "how_its_cells_were_made": "A learned potential (a NEP) cooled 6 melts of about 100 atoms (starting temperature 1200 K) at 0.7 K/ps, under 0.3 GPa, and another, PET-MAD, annealed them. VASP, in r²SCAN+rVV10 without spin, then relaxed each glass's atoms and volume at 0 K. The melts were cooled under a load, which was chosen to bring six trial glasses near their measured densities. So fast a quench leaves more disorder than a real glass has, and the composition may really crystallise or unmix.", "cell": "Number 4 of 6. One cell's values scatter about the glass's.", "atoms_in_the_cell": {"Sn": 11, "Te": 89}, "structure": {"method": "A learned potential's quench, last relaxed in r²SCAN+rVV10 by our DFT code.", "cubic_cell_side_angstrom": 15.189, "positions_angstrom": {"Sn": [[2.3, 1.12, 0.5], [7.57, 13.87, 2.76], [7.97, 4.43, 6.33], [11.9, 0.77, 4.5], [14.11, 4.12, 5.6], [15.01, 8.78, 0.32], [1.59, 10.08, 12.01], [8.84, 9.29, 0.04], [12.45, 11.13, 12.96], [4.54, 10.19, 8.02], [3.6, 14.73, 4.43]], "Te": [[12.35, 7.99, 14.32], [3.89, 9.11, 14.04], [1.6, 3.78, 14.01], [11.99, 4.48, 11.75], [9.68, 1.18, 8.68], [1.2, 1.22, 3.79], [8.81, 10.29, 7.92], [2.94, 6.72, 2.07], [1.35, 8.56, 5.06], [13.14, 1.69, 7.1], [12.66, 1.86, 14.2], [2.46, 8.33, 9.66], [1.57, 12.43, 4.96], [6.81, 4.4, 12.49], [9.53, 6.92, 11.87], [13.61, 10.72, 2.44], [12.29, 13.89, 11.61], [9.54, 0.29, 1.04], [3.87, 15.04, 7.41], [9.08, 13.48, 13.78], [14.27, 10.53, 10.34], [12.82, 10.03, 5.05], [7.03, 6.85, 0.08], [5.32, 3.94, 5.24], [6.37, 4.09, 2.68], [2.01, 12.54, 7.97], [7.49, 15.17, 11.97], [3.8, 13.2, 13.68], [1.78, 0.63, 10.83], [14.73, 14.68, 5.29], [1.03, 12.35, 2.03], [6.36, 11.81, 11.12], [3.61, 13.62, 1.51], [13.17, 2.97, 2.84], [11.69, 14.02, 1.87], [3.96, 4.32, 0.29], [1.05, 7.43, 13.19], [10.88, 7.95, 1.67], [8.38, 4.78, 10.19], [9.32, 7.61, 4.59], [6.06, 10.91, 14.19], [9.63, 1.68, 11.52], [5.74, 1.25, 2.33], [13.72, 7.73, 11.34], [9.32, 11.23, 11.88], [0.49, 4.62, 9.63], [15.13, 6.1, 1.66], [15.1, 11.48, 14.22], [5.06, 1.66, 14.76], [3.02, 4.3, 11.56], [2.26, 2.02, 8.08], [9.88, 12.09, 3.82], [10.9, 11.64, 0.21], [1.35, 14.63, 13.44], [7.13, 2.47, 8.45], [6.64, 8.99, 10.02], [3.37, 12.27, 10.9], [7.78, 0.27, 5.28], [13.92, 6.91, 4.06], [14.47, 13.56, 9.89], [6.62, 12.46, 8.24], [7.12, 10.59, 1.97], [3.74, 10.39, 4.93], [5.82, 7.16, 2.55], [10.58, 12.38, 9.73], [9.46, 2.44, 4.45], [11.43, 3.63, 8.44], [11.54, 5.12, 4.44], [13.61, 5.69, 8.0], [10.44, 7.85, 7.33], [14.33, 2.91, 11.53], [0.51, 9.94, 7.9], [14.3, 1.0, 1.08], [4.22, 4.13, 8.44], [12.56, 4.88, 14.56], [6.57, 6.47, 8.28], [2.53, 9.58, 1.57], [8.58, 3.07, 14.14], [10.31, 13.65, 6.09], [1.78, 4.17, 5.02], [9.67, 5.45, 0.3], [5.67, 8.17, 6.13], [12.9, 12.22, 6.69], [2.31, 6.41, 6.58], [11.16, 8.42, 10.21], [4.24, 1.82, 11.6], [4.66, 7.6, 11.48], [5.83, 12.72, 5.12], [7.9, 10.12, 4.82]]}}, "density": {"method": "The volume that VASP's r²SCAN+rVV10 gave after the learned potential's quench.", "known_error": "It was about 4% under the measured density in 32 chalcogenide glasses and films.", "g_per_cm3": 6.0}, "thermal_conductivity": {"method": "Calculated by the harmonic theory of Allen and Feldman, in r²SCAN+rVV10 without spin, by our plane-wave PAW DFT code. That relaxed the cell's atoms again at its volume, to 0.003 eV/Å, and found its force constants by perturbation theory, at 300 eV and Γ. They were interpolated to 4×4×4 wavevectors. The long-ranged forces of the Born charges are left out in this cell, where the filled and empty levels at that k-point, which may be a defect's, lie within 0.5 eV, and the levels there are smeared by 0.05 eV. A mode's diffusivity sums its couplings to the others by the heat flux, and we gave that sum's delta function a Gaussian's standard deviation of 0.26 meV, which is four spacings of the lower half of the modes. The modes have Bose–Einstein statistics, and the structure is frozen at every temperature. Anharmonicity, the long free paths of sound waves, any electrons' heat and a film's interfaces are left out.", "known_error": "It usually reads low, and it failed its check on changes. For about 35 chalcogenide glasses and films at room temperature, it gave a median of about 0.75 of the measured value, and 0.6 to 1.15 for eight in ten. Most bulk selenides read about 0.7, as did Ge₂Sb₂Te₅, the best-measured film, while one laboratory's films and two Te-rich glasses mostly read high. It followed the changes among bulk Ge–Ga–Se glasses, but among like tellurides it did worse than assuming none. Other temperatures are unchecked, and many such glasses soften or crystallise below 600 K.", "at_300_k_w_per_m_k": 0.184, "along_x_y_and_z_at_300_k_w_per_m_k": [0.18, 0.192, 0.179], "by_temperature_w_per_m_k": {"100 K": 0.173, "150 K": 0.179, "200 K": 0.182, "250 K": 0.183, "300 K": 0.184, "400 K": 0.184, "500 K": 0.185, "600 K": 0.185}}, "run_times": ["r²SCAN+rVV10 relaxation, perturbation theory and Allen–Feldman sums in our DFT code (100 atoms): 3,652 s on 16 vCPUs (AMD EPYC)."]}